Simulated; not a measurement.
{"formula": "Al2SiO5", "space_group": "Pnnm", "property": "surface energy and band edges", "of": {"face": "(1 1 0)", "termination": "2 O, with half a plane of Al2Si2O2 at 0.78 Å and O at 1.88 Å beneath it as cut"}, "method": {"name": "r²SCAN on a slab, with HSE06 for the band edges that are marked so", "program": "dft", "known_error": "In our tests on ten faces, ionisation energies were on average 0.4 eV off in HSE06 and 0.8 in r²SCAN, and up to 1.1 and 1.7 too low (MgO), and seven faces' affinities 0.3 and 0.4 eV off on average, and up to 0.9 and 1.2; the surface energy is untested."}, "notes": ["The band edges are the crystal's own, and leave out the face's states in the gap.", "The cut isn't flat, but goes round some atoms.", "The cut breaks 13.0 Al–O (1.84 to 2.08 Å) bonds per nm², for the two new faces together.", "The slab is bare and stoichiometric. A learned potential (PET-OMat) chose its cut and starting positions, from which r²SCAN relaxed it, with its middle held. A reconstruction may have been missed.", "The remaining notes are on the crystal's structure and ground state.", "The gap in r²SCAN is typically 20 to 30% too narrow, by our tests."], "values": {"surface_energy_J_per_m2": 0.87, "ionisation_energy_eV": 9.57, "electron_affinity_eV": 3.9, "ionisation_energy_hse06_eV": 10.44, "electron_affinity_hse06_eV": 3.61, "gap_at_face_eV": 3.8, "filled_surface_states_above_valence_top_eV": 1.87, "tensile_surface_stress_averaged_over_directions_N_per_m": 1.2, "outer_atoms_move_out_from_slab_middle_A": {"O": -0.1}}, "structure": {"cell": {"a": 7.791, "b": 7.897, "c": 5.558}, "sites": [["Al", "4e", 0, 0, 0.2418], ["Al", "4g", 0.1297, 0.3612, 0], ["Si", "4g", 0.2462, 0.7484, 0], ["O", "4g", 0.0773, 0.1371, 0], ["O", "4g", 0.1029, 0.5999, 0], ["O", "4g", 0.4247, 0.6376, 0], ["O", "8h", 0.2298, 0.8666, 0.2396]], "relaxed_in": "r²SCAN", "starting_structure": "a measured one from the Crystallography Open Database", "slab": {"atoms": 96, "thickness_A": 16.6, "surface_cell": {"a": 5.56, "b": 11.09, "gamma": 90.0}}}, "ground_state": {"method": "r²SCAN", "program": "dft", "energy_above_hull_meV_per_atom": 0, "magnetic_order": "none"}, "run_times": {"this_property": ["The learned potential PET-OMat, first guess at the structure, which DFT may not use (32 atoms): 13 s on 4 vCPUs (AMD EPYC).", "The learned potential PET-OMat, screening and relaxations of candidate slabs, 3 runs (at most 128 atoms): from 3.0 min (1 face) to 12 min (12 faces) on 16 vCPUs (AMD EPYC), summing to 19 min.", "r²SCAN relaxation in a fixed cell, 6 runs (cell with vacuum): from 19 s (64 atoms, 9 k-points, 6 steps) to 66 s (160 atoms, 6 k-points, 5 steps) on 16 vCPUs (AMD EPYC), summing to 3.6 min.", "r²SCAN single point, 8 runs (cell with vacuum): from 14 s (64 atoms, 6 k-points) to 54 s (160 atoms, 9 k-points) on 16 vCPUs, summing to 3.9 min.", "r²SCAN single point, 4 runs: from 9 s (32 atoms, 54 k-points) to 31 s (64 atoms, 6 k-points, cell with vacuum) on 4 vCPUs (AMD EPYC), summing to 61 s.", "r²SCAN single point with band energies, 3 runs (cell with vacuum): from 56 s (96 atoms, 8 k-points, bands at 18 k-points) to 1.8 min (160 atoms, 9 k-points, bands at 14 k-points) on 16 vCPUs, summing to 4.3 min.", "r²SCAN single point with band energies, 2 runs (32 atoms, bands at 1 k-point): 8 s (16 k-points) and 9 s (36 k-points) on 4 vCPUs (AMD EPYC).", "HSE06 single point (32 atoms, 16 k-points): 16 s on 16 vCPUs (AMD EPYC).", "HSE06 single point, 3 runs (cell with vacuum): from 10 min (64 atoms, 6 k-points) to 79 min (96 atoms, 4 k-points) on 16 vCPUs (AMD EPYC), summing to 1.8 h.", "Together these used 37 vCPU-hours.", "These runs were for 3 cuts of its faces together."]}}